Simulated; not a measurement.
{"formula": "Ca6GeO8", "space_group": "Fm-3m", "property": "orbital make-up of the electronic states", "method": {"name": "r²SCAN, with Löwdin's projections of the states", "program": "our DFT code", "known_error": "In our tests on 61 crystals, our DFT code and VASP agreed within 0.05 eV on a centre and 1 point on a share nine times in ten, but another choice of orbitals often changes a share by 10 to 60% of itself, and typically moves a centre by 0.1 eV, or by 0.3 for an early metal's d and 0.7 for a metal's p."}, "notes": ["Our DFT code projects the states on free atoms' orbitals, made orthogonal by Löwdin's method, and our own script averages over energy, so counts and shares are approximate.", "A shell's centre is the mean energy of the middle 80% of its filled states, over all its element's atoms, and its marks are the means around their 10% and 90% points. Its count includes its share of the bonds, so a formally empty shell has one too.", "What a shell has below the lowest energy that is counted, as in the 2s bands of N, O and F, is left out, so its count can be short.", "Energies are from the valence-band top, and states are counted down to −12 eV, or −17 for Ge 4s. A shell may have gaps between its marks, so its centre is a mean and needn't be a level. Weight in a distant band can pull a mark far out, and the centre too.", "The shares of the highest filled and the lowest empty state are means over any states that are degenerate with them. Those within 0.3 eV can differ, since a flatter band nearby can outweigh that state.", "The rest of the states lies in shells that aren't named, such as most elements' outer s, or in no orbital, as between the atoms. At the lowest empty state it is so large that the named shells are a poor description. Most metals' empty p shells aren't projected on, so their neighbours' counts and shares take in part of that weight.", "The empty d shell of Ca is projected on for the shares, and not for the counts.", "The d shell of Ca is wide enough to take in part of the neighbours' states, so its weight in the filled states can be too high.", "The remaining notes are on the crystal's structure and ground state.", "The gap in r²SCAN is typically 20 to 30% too narrow, by our tests."], "values": {"filled_shells": {"Ge 4s": {"electrons_per_atom": 0.7, "centre_eV": -6.3, "lower_mark_eV": -12.4, "upper_mark_eV": -6.1}, "Ge 4p": {"electrons_per_atom": 1.0, "centre_eV": -3.24, "lower_mark_eV": -3.3, "upper_mark_eV": -3.1}, "O 2p": {"electrons_per_atom": 5.3, "centre_eV": -1.22, "lower_mark_eV": -3.0, "upper_mark_eV": -0.3}}, "shares_within_0.3_eV_of_the_valence_band_top_percent": {"O 2p": 94, "Ca 3d": 4, "the rest": 2}, "shares_within_0.3_eV_of_the_conduction_band_bottom_percent": {"Ca 3d": 38, "Ge 4s": 18, "O 2p": 5, "the rest": 39}, "shares_of_the_highest_filled_state_percent": {"O 2p": 96, "Ca 3d": 2, "the rest": 2}, "shares_of_the_lowest_empty_state_percent": {"Ca 3d": 38, "Ge 4s": 18, "O 2p": 2, "the rest": 42}}, "structure": {"cell": {"a": 9.4}, "sites": [["Ca", "24d", 0, 0.25, 0.25], ["Ge", "4a", 0, 0, 0], ["O", "8c", 0.25, 0.25, 0.25], ["O", "24e", 0.2092, 0, 0]], "relaxed_in": "r²SCAN", "starting_structure": "a calculated one from the Alexandria database"}, "ground_state": {"method": "r²SCAN", "program": "our DFT code", "energy_above_hull_meV_per_atom": 71, "magnetic_order": "none"}, "run_times": {"this_property": ["Our DFT code, r²SCAN single point with density of states, 2 runs (15 atoms, 5×5×5 k-mesh, 10×10×10 k-mesh for the density of states): 7 to 8 s each on 16 vCPUs (AMD EPYC).", "Of these, the runs added for the analysis of the shells (methods run: r²SCAN) used 2.1 vCPU-minutes.", "Of these, the runs added for the analysis of the band edges (methods run: r²SCAN) used 1.9 vCPU-minutes.", "A calculation may also rest on runs that weren't added for it."]}}